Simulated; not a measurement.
{"step": "MoCl5* + H* → MoCl4* + HCl*", "face": "Mo(111)", "about": "Part of a network of reactions for the thermal atomic layer deposition of Mo on itself. The slab was cut from the crystal at rev-vdW-DF2's lattice (a = 3.149 Å), and is 9.7 Å thick, with its lowest 50% of atoms held. In rev-vdW-DF2 its surface energy is 8% above that of the lowest face that was tried, (110). In rev-vdW-DF2's tests of this slab with Cl, CO and an adatom, a finer k-mesh than the energies' moved an energy of adsorption by up to 0.03 eV (1.5%), a wider cell (where the site was the same) by 0.010 eV (0.6%), and more held layers by 0.06 eV (3.7%), where the percentages are of those energies' mean size.", "method": "Plane-wave PAW DFT in our DFT code. rev-vdW-DF2 made the structures and vibrations, from starts that learned potentials proposed, and r²SCAN+rVV10, optB88-vdW and RPBE are single points on those structures. optB88-vdW is close kin to rev-vdW-DF2, so their agreement shows little, and RPBE has no dispersion, so it binds large fragments too weakly. A star marks what is adsorbed. Each fragment is alone in its cell on a clean face, where a film that grows is crowded and rough. Energies are electronic, with no zero-point energy unless they say so. The slab is Mo84, with its lowest 42 atoms held, in a cell of 1.20 nm² by 27.5 Å, with a dipole correction. Its k-mesh is 2×2 shifted for structures and 3×3 shifted for energies, which are extrapolated from a Gaussian smearing of 0.2 eV. Each energy had a search for lower electronic states. rev-vdW-DF2's also tested for a magnet, and the other methods have spin only where it found one. Reactants and products are each at their lowest found, and apart, from runs that aren't among those timed here. For a metal complex that any cycle doses, a whole silane, H2, O2, O3 and N2O, that is only among the forms in which it lands from the gas.", "search": "The learned potential PET-MAD began 36 scans and 80 guesses with the bonds half made, and refined the lowest.", "known_errors": ["Against 9 binding energies of H, O and small molecules on Ru, Rh and Ir, derived from measurements, the mean absolute error was 0.33 eV (29% of the mean size) in rev-vdW-DF2, 0.49 (43%) in r²SCAN+rVV10, 0.33 (29%) in optB88-vdW and 0.29 (25%) in RPBE. In rev-vdW-DF2, all of them were too strong. RPBE's error is mostly that of NH₃ and two alkanes, which it binds too weakly or not at all. In rev-vdW-DF2, 7 differences between them of over 0.2 eV (0.61 on average) were 25% off, and 100% had the right sign. So rev-vdW-DF2 missed our pass mark (0.2 eV and 25%, with differences under 50% off and 85% right in sign). Trends between faces are barely tested. No measured case had a halogen, a precursor or a large ligand, or was on Mo or a compound.", "In all 26 whole reactions that were checked against tabulated enthalpies (of metal halides, carbonyls and RuO₄), all four methods put the way from the gaseous precursor to the film too far uphill, by a mean 1.6 to 1.9 eV a molecule (47% to 57% of the mean size). Their spread doesn't show this error, and how it's shared among the steps is unknown.", "A random 162 steps were searched again on PET-MAD alone, about three times as hard and from another seed. In rev-vdW-DF2 its top was over 0.1 eV lower (about 14% of a typical barrier) in 24, and that much higher in 11. Only 10 of the lower ones were converged saddles that lead to the products, and those were at most 0.5 eV lower.", "As a test of the program alone, VASP made r²SCAN+rVV10 single points on the same structures for 1099 steps of smaller fragments without spin. Its barriers differed from our DFT code's by a mean 0.004 eV (0.6% of their mean size), and by at most 0.03."], "outcome": "Its barrier is unknown, which doesn't show that the step is slow. The search with the potential found no path from these reactants to these products.", "notes": ["HCl* has no energy, as it relaxed to Cl* + H*."], "run_times": ["a search for a fragment's poses with the learned potential PET-MAD (90 atoms): 854 s on 16 vCPUs (Intel Xeon).", "a search for a step's saddles with the learned potential PET-MAD (91 atoms): 3,565 s on 16 vCPUs (Intel Xeon)."]}